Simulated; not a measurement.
{"formula": "HfTe2S6", "space_group": "C2/m", "property": "effective masses", "method": {"name": "r²SCAN+rVV10 without spin–orbit coupling or phonons, as the bare bands' conductivity masses, averaged over each edge's carriers at 300 K", "program": "The DFT code and BoltzTraP2 26.3.1", "known_error": "In our tests against HSE06 with spin–orbit coupling, r²SCAN's mean masses were 8% off for the electrons of 12 semiconductors and 13% off for the holes of nine, which were mostly too light."}, "notes": ["A carrier's mass is the harmonic mean over directions.", "The distance to the next band is the least at one k-point, among the states within 0.1 eV of the edge.", "Spin–orbit coupling on its heavy atoms can change the masses markedly.", "Coordinates of k are in the reciprocal axes of the conventional cell.", "The remaining notes are on the crystal's structure and ground state.", "Without spin–orbit coupling, a narrow gap in r²SCAN+rVV10 of a compound of Sb, Te, Hg or Tl can be too wide as well as too narrow."], "values": {"electron_mass_mₑ": 0.43, "electron_masses_by_direction_mₑ": {"along b": 0.24, "at 13° from the normal to the ab plane": 0.38, "at 13° from a": 5.7}, "electron_mass_within_layers_mₑ": 0.29, "electron_density_of_states_mass_mₑ": 1.0, "effective_density_of_conduction_states_at_300_K_per_cm3": 2.6e+19, "conduction_bottom_at": "near k = (0.38, 0, −0.17)", "distance_to_the_next_conduction_band_eV": 0.21, "hole_mass_mₑ": 0.48, "hole_masses_by_direction_mₑ": {"at 6° from the normal to the ab plane": 0.2, "along b": 0.95, "at 6° from a": 4.9}, "hole_mass_within_layers_mₑ": 0.34, "hole_density_of_states_mass_mₑ": 0.98, "effective_density_of_valence_states_at_300_K_per_cm3": 2.4e+19, "valence_top_at": "zone-boundary point k = (0, 0, 0.5)", "distance_to_the_next_valence_band_eV": 0.56}, "structure": {"cell": {"a": 12.118, "b": 3.73, "c": 10.611, "beta": 114.05}, "sites": [["Hf", "2a", 0, 0, 0], ["Te", "4i", 0.3336, 0, 0.6697], ["S", "4i", -0.0057, 0, 0.2369], ["S", "4i", 0.3361, 0, 0.4152], ["S", "4i", 0.3402, 0, 0.9191]], "relaxed_in": "r²SCAN+rVV10", "starting_structure": "a calculated one from the Alexandria database"}, "ground_state": {"method": "r²SCAN+rVV10", "program": "dft", "energy_above_hull_meV_per_atom": 82, "magnetic_order": "none"}, "run_times": {"this_property": ["r²SCAN+rVV10 single point with band energies, 5 runs (9 atoms, 36 k-points): from 6 s (bands at 281 k-points) to 10 s (bands at 320 k-points) on 16 vCPUs (AMD EPYC), summing to 43 s.", "r²SCAN+rVV10 single point with band energies (9 atoms, 36 k-points, bands at 1 k-point): 7 s on 4 vCPUs (AMD EPYC).", "BoltzTraP2, band interpolation and Boltzmann transport (9 atoms, 4 bands, 579 irreducible k-points): 7 s on 4 vCPUs (AMD EPYC).", "Together these used 12 vCPU-minutes."]}}